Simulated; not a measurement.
{"film": "amorphous LaAlO₃", "guest": "Sn", "method": "Plane-wave PAW DFT in our DFT code, at Γ, in fixed periodic cells with one added atom of the guest. Many starts were proposed by a learned potential, and r²SCAN found every structure here, with a cutoff of 330 eV, coarse grids and a held total spin. Energies are single points at those structures, with a free spin and the program's search for lower electronic states, in r²SCAN, r²SCAN+rVV10 and PBEsol at 570 eV, and in HSE06 and DD-PBE0 at 510 eV. (The cutoffs are smooth, and the program's warnings quote their upper ends, 10% higher.) Another method may prefer another site, spin or path than r²SCAN's. DD-PBE0 is PBE0 with 1/ε∞ of exact exchange, here 0.29. A full shell with a wide gap was tested for a magnetic state only in r²SCAN. There is no spin–orbit coupling, and no thermal or zero-point term. A cell's highest filled and lowest empty Kohn–Sham levels are given where they lie at the guest, shifted for its images, which can put them outside the gap.", "cells": "The film is modelled by 6 periodic cells, with no surface, which were chosen from 8 for a low energy and a wide gap. First the learned potential PET-MAD-S 1.6 quenched them from the melt at a median rate of about 60 K/ps, with springs to keep hot anions from pairing. r²SCAN, in an earlier build of our DFT code, then aged each by keeping whichever of over 100 local disturbances lowered it, and r²SCAN+rVV10 relaxed it to zero stress. This record uses 2 of them.", "check_against_measurements": "We found no measured energy of solution or charge level to check these against. Ten ions' bonds in silica, two silicate glasses and As₂Se₃ were a mean of 3.7% from those in X-ray absorption, and mostly too long, which missed our mark of 3%. The measured ions have compensating charges nearby, which these lack, and six are in a glass of another composition.", "known_errors": "Cells scatter by a median 0.14 eV, and in 10 trials another seed's first search moved the stablest energy by a mean of 0.15 eV (each about 6% of a typical one), and at worst by 0.65 eV. In cells four times as large, 9 energies at charge +1 moved by a mean of 0.02 eV (about 1%), 16 at +2 by 0.10 eV (2%), and 10 at higher charges by 0.25 eV (5%), and at worst by 0.53 eV. About a tenth of charged sites have a potential that is centred away from the guest, and can be further off. VASP's r²SCAN, at the same structures, differed from 21 energies of solution by a mean of 0.04 eV (1.5%). A search twice as hard found a site over 0.1 eV lower for 16 of 81 charges, and ended that much higher for 3. Real films have rarer and deeper sites, and other defects, than a few small cells do, and their density may differ.", "film_alone": {"atoms_in_a_cell": {"Al": 21, "La": 21, "O": 63}, "density_g_per_cm3": 4.99, "r²SCAN_permittivity_at_Γ_as_a_median_of_three_cells": {"static": 16.14, "optical": 3.48}, "gap_at_Γ_eV": {"r²SCAN": 4.15, "r²SCAN+rVV10": 4.06, "PBEsol": 3.61, "HSE06": 5.2, "DD-PBE0": 6.3}}, "definitions": "An energy of solution is that of moving one atom from its own crystal (white (β) Sn, relaxed in each semilocal method on a dense mesh), or from the vacuum, to the lowest site found in a cell. Any electrons go to or from the middle of that method's gap. A real contact sets another Fermi level, and each eV higher adds the charge × 1 eV, so a negative energy needn't mean that the metal dissolves. A charge is the whole cell's, and needn't be the guest's oxidation state. Its images are corrected by Kumagai and Oba's scheme. Charges from 0 to +4 were tried. A learned potential relaxed over 100 starts in a cell, in its voids and its bonds, and at each charge r²SCAN relaxed the lowest few and some others. In cell 1 r²SCAN also started from low sites found there for Fe, Au and In. In cell 2 r²SCAN also started from low sites found there for Ru, In and La. The guest replaces no atom, so a slow reaction with the film could end lower. A charge has values only if r²SCAN leaves no loose electron, hole or spin in the film in at least half of the cells, though the film's own bonds may take up or give a pair of electrons. A level under 0 or over the gap lies in a band. Two of the film's atoms count as bonded up to 0.33 Å over their covalent radii's sum, unless both are Si, Ge, B or P and they share two or more N, O or C neighbours. A bond is listed as broken or made only if their distance also changes by over 0.5 Å, and a metal's contacts with metals, Si or Ge aren't listed.", "stablest_charge_at_mid-gap": {"r²SCAN": "+2", "r²SCAN+rVV10": "+2", "PBEsol": "+2", "HSE06": "+2", "DD-PBE0": "+2"}, "its_mean_energy_of_solution_eV": {"from_its_crystal": {"r²SCAN+rVV10": 0.28, "PBEsol": 0.51}, "from_the_free_atom": {"r²SCAN": -2.54, "r²SCAN+rVV10": -3.11, "PBEsol": -3.05, "HSE06": -2.52, "DD-PBE0": -2.71}}, "references'_moments_μB": {"the_free_atom": 2.0}, "mean_charge_levels_over_the_valence_edge_eV": {"r²SCAN": {"+4/+2": 1.51, "+2/0": 3.0}, "r²SCAN+rVV10": {"+4/+2": 1.49, "+2/0": 2.98}, "PBEsol": {"+4/+2": 1.23, "+2/0": 2.65}, "HSE06": {"+4/+2": 2.25, "+2/0": 3.67}, "DD-PBE0": {"+4/+2": 2.88, "+2/0": 4.27}}, "methods_agree_on": {"the_stablest_charge": true, "the_sign_from_its_crystal": true, "the_sign_from_the_free_atom": true}, "by_charge": {"0": {"mean_from_its_crystal_eV": {"r²SCAN": 2.44, "r²SCAN+rVV10": 2.18, "PBEsol": 2.21}, "mean_from_the_free_atom_eV": {"r²SCAN": -0.69, "r²SCAN+rVV10": -1.21, "PBEsol": -1.36, "HSE06": -0.39, "DD-PBE0": -0.46}, "r²SCAN_lowest_sites": {"cell 1": {"from_its_crystal_eV": 2.61, "film's_bonds_changed": {"broken": {"Al–O": 2, "La–O": 7}, "made": {"Al–O": 1, "La–O": 14}}, "neighbours_Å": "O 2.23, O 2.24, La 3.33, La 3.40, La 3.76", "guest's_Bader_charge_e": 0.27, "cell's_moment_μB": 0, "highest_filled_level": {"over_the_film's_valence_edge_eV": 2.89, "share_on_the_guest": 0.46}, "lowest_empty_level": {"over_the_film's_valence_edge_eV": 4.25, "share_on_the_guest": 0.23}}, "cell 2": {"film's_bonds_changed": {"broken": {"La–O": 5}, "made": {"La–O": 6}}, "neighbours_Å": "O 2.14, O 2.15, Al 2.79, La 3.37", "guest's_Bader_charge_e": 0.2, "cell's_moment_μB": 0, "highest_filled_level": {"over_the_film's_valence_edge_eV": 2.43, "share_on_the_guest": 0.44}}}}, "+2": {"mean_from_its_crystal_eV": {"r²SCAN+rVV10": 0.28, "PBEsol": 0.51}, "mean_from_the_free_atom_eV": {"r²SCAN": -2.54, "r²SCAN+rVV10": -3.11, "PBEsol": -3.05, "HSE06": -2.52, "DD-PBE0": -2.71}, "r²SCAN_lowest_sites": {"cell 1": {"from_its_crystal_eV": 0.51, "charge_correction_in_that_eV": 0.23, "film's_bonds_changed": {"broken": {"Al–O": 1, "La–O": 7}, "made": {"La–O": 12}}, "neighbours_Å": "O 2.11, O 2.14, O 2.32, O 2.52", "guest's_Bader_charge_e": 1.38, "cell's_moment_μB": 0, "highest_filled_level": {"over_the_film's_valence_edge_eV": 0.53, "share_on_the_guest": 0.37}}, "cell 2": {"charge_correction_in_that_eV": 0.34, "film's_bonds_changed": {"broken": {"La–O": 9}, "made": {"La–O": 6}}, "neighbours_Å": "O 2.05, O 2.12, O 2.15, O 2.50, La 3.40", "guest's_Bader_charge_e": 1.35, "cell's_moment_μB": 0, "highest_filled_level": {"over_the_film's_valence_edge_eV": 0.27, "share_on_the_guest": 0.33}}}}, "+3": {"mean_from_its_crystal_eV": {"r²SCAN": 1.47, "r²SCAN+rVV10": 1.14, "PBEsol": 1.37}, "mean_from_the_free_atom_eV": {"r²SCAN": -1.66, "r²SCAN+rVV10": -2.25, "PBEsol": -2.19, "HSE06": -1.87, "DD-PBE0": -2.13}, "r²SCAN_lowest_sites": {"cell 1": {"from_its_crystal_eV": 1.28, "charge_correction_in_that_eV": 0.63, "film's_bonds_changed": {"broken": {"Al–O": 1, "La–O": 9}, "made": {"La–O": 12}}, "guest's_Bader_charge_e": 1.91, "cell's_moment_μB": 1.0, "guest's_Hirshfeld_moment_μB": 0.39, "highest_filled_level": {"over_the_film's_valence_edge_eV": 0.79, "share_on_the_guest": 0.38}, "lowest_empty_level": {"over_the_film's_valence_edge_eV": 2.03, "share_on_the_guest": 0.37}}, "cell 2": {"charge_correction_in_that_eV": 0.83, "film's_bonds_changed": {"broken": {"La–O": 15}, "made": {"La–O": 10}}, "guest's_Bader_charge_e": 1.86, "cell's_moment_μB": 1.0, "guest's_Hirshfeld_moment_μB": 0.38, "highest_filled_level": {"over_the_film's_valence_edge_eV": 1.0, "share_on_the_guest": 0.35}, "lowest_empty_level": {"over_the_film's_valence_edge_eV": 2.09, "share_on_the_guest": 0.34}}}}, "+4": {"mean_from_its_crystal_eV": {"r²SCAN": 1.72, "r²SCAN+rVV10": 1.36, "PBEsol": 1.67}, "mean_from_the_free_atom_eV": {"r²SCAN": -1.4, "r²SCAN+rVV10": -2.03, "PBEsol": -1.9, "HSE06": -1.82, "DD-PBE0": -2.16}, "r²SCAN_lowest_sites": {"cell 1": {"from_its_crystal_eV": 1.81, "charge_correction_in_that_eV": 1.26, "film's_bonds_changed": {"broken": {"Al–O": 1, "La–O": 9}, "made": {"La–O": 12}}, "neighbours_Å": "O 2.00, O 2.01, O 2.02, O 2.03, O 2.09", "guest's_Bader_charge_e": 2.47, "cell's_moment_μB": 0, "lowest_empty_level": {"over_the_film's_valence_edge_eV": 2.39, "share_on_the_guest": 0.31}}, "cell 2": {"charge_correction_in_that_eV": 1.36, "film's_bonds_changed": {"broken": {"La–O": 8}, "made": {"La–O": 6}}, "guest's_Bader_charge_e": 2.46, "cell's_moment_μB": 0}}}}, "run_times": ["the guest's starting places, by geometry alone, 2 runs: 8 to 9 s each on 4 vCPUs (Intel Xeon).", "relaxations with a learned potential, and not DFT, 20 runs (106 atoms): 5 to 33 s each on one shared H100.", "relaxations at each charge, in r²SCAN at the searches' cutoff, in our DFT code, 2 runs (106 atoms): 2,950 to 2,952 s each on 8 vCPUs (AMD EPYC).", "relaxations at each charge, in r²SCAN at the searches' cutoff, in our DFT code, 11 runs (106 atoms): 187 to 1,604 s each on 4 vCPUs (AMD EPYC 9755).", "relaxations of the film with the guest taken out, in r²SCAN at the searches' cutoff, in our DFT code, 5 runs (105 atoms): 409 to 983 s each on 4 vCPUs (AMD EPYC 9755, AMD EPYC 9845).", "single points in r²SCAN, with the search for lower states, in our DFT code, 5 runs (105 atoms): 72 to 352 s each on 8 vCPUs (AMD EPYC 9755).", "single points in r²SCAN, then r²SCAN+rVV10, then PBEsol, with the search for lower states, in our DFT code, 12 runs (105 to 106 atoms): 85 to 710 s each on 8 vCPUs (AMD EPYC, AMD EPYC 9755, Intel Xeon).", "single points in HSE06, then DD-PBE0, with the search for lower states, in our DFT code, 2 runs (105 atoms): 16 to 19 s each on one H200.", "single points in HSE06, then DD-PBE0, with the search for lower states, in our DFT code, 10 runs (106 atoms): 16 to 49 s each on one H100.", "the free atom in r²SCAN, in our DFT code (1 atoms): 185 s on 8 vCPUs (AMD EPYC).", "the free atom in r²SCAN+rVV10, in our DFT code (1 atoms): 380 s on 8 vCPUs (AMD EPYC).", "the free atom in PBEsol, in our DFT code (1 atoms): 100 s on 8 vCPUs (AMD EPYC).", "the free atom in HSE06, in our DFT code (1 atoms): 107 s on 8 vCPUs (AMD EPYC).", "the free atom in DD-PBE0, in our DFT code (1 atoms): 66 s on 8 vCPUs (AMD EPYC).", "the guest's own crystal, relaxed in r²SCAN, in our DFT code (4 atoms): 27 s on 8 vCPUs (AMD EPYC).", "the guest's own crystal, relaxed in r²SCAN+rVV10, in our DFT code (4 atoms): 42 s on 8 vCPUs (AMD EPYC).", "the guest's own crystal, relaxed in PBEsol, in our DFT code (4 atoms): 17 s on 8 vCPUs (AMD EPYC)."]}